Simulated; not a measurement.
{"series": "exchange with a surface group, as the face changes (reaction: GaCl₃(g) + H* → GaCl₂* + HCl(g); crystal: Si; cover of the other sites: H; at a surface Si atom)", "what_changes": "the face", "about": "These values are gathered from the members' own records, and the series may have further members that aren't given here. A pair of members is compared in the methods that have both. The methods disagree on it if two put it in opposite orders, each by more than any stated margin, and it's otherwise too close to tell if one is within that margin. Signs are counted likewise. A percentage is null where the mean size is within the margin. Agreement between methods doesn't show that they're right.", "quantities": [{"quantity": "the barrier from the lowest earlier minimum on the surface to the saddle, in eV", "methods_and_checks": ["Plane-wave PAW DFT on slabs in the DFT code, with no zero-point terms. A learned potential proposed the structures, r²SCAN+rVV10 converged them, and any other method is a single point on those. This sort of step hasn't been checked against measurements. Where 17 of our saddles' energies from the gas were set against experiments, mostly for small molecules on silicon and metals, r²SCAN+rVV10 was off by 0.38 eV on average (70% of their mean size), and too low in 16. On the same structures the error was 0.30 eV (55%) in rev-vdW-DF2, 0.28 eV (51%) in RPBE. RPBE has no dispersion term, so can put a state that dispersion binds, as it does a large adsorbed molecule, far too high. The methods' agreement is therefore also counted without it. A value “on a cluster” is a hybrid's on the slab, corrected to the named method on a cluster that is cut from it, and so isn't independent of that hybrid's."], "members": [{"member": "(001)-2×1", "r²SCAN+rVV10": 1.19, "CCSD(T) on a cluster": 1.47, "HSE06-D3(BJ)": 1.2, "rev-vdW-DF2": 1.12, "RPBE": 1.26, "ωB97M-V": 1.49}, {"member": "(110)", "note": "Its own record lists a doubt.", "r²SCAN+rVV10": 1.45, "CCSD(T) on a cluster": 1.76, "HSE06-D3(BJ)": 1.49, "rev-vdW-DF2": 1.36, "RPBE": 1.52, "ωB97M-V": 1.77}, {"member": "(111)", "r²SCAN+rVV10": 1.3, "CCSD(T) on a cluster": 1.55, "HSE06-D3(BJ)": 1.33, "rev-vdW-DF2": 1.25, "RPBE": 1.48, "ωB97M-V": 1.58}], "agreement": {"margin": 0.03, "all methods but CCSD(T) on a cluster and RPBE": {"on_each_member's_sign": {"agree": 3, "disagree": 0}, "on_each_pair's_order": {"agree": 3, "disagree": 0}}, "all methods": {"on_each_member's_sign": {"agree": 3, "disagree": 0}, "on_each_pair's_order": {"agree": 3, "disagree": 0}}, "HSE06-D3(BJ) against r²SCAN+rVV10": {"on_each_member's_sign": {"agree": 3, "disagree": 0}, "on_each_pair's_order": {"agree": 3, "disagree": 0}, "mean_difference": 0.0267, "mean_absolute_difference_as_percent_of_the_mean_size": 2.0, "mean_absolute_difference_in_changes_between_members_as_percent_of_their_mean_size": 11.5}, "rev-vdW-DF2 against r²SCAN+rVV10": {"on_each_member's_sign": {"agree": 3, "disagree": 0}, "on_each_pair's_order": {"agree": 3, "disagree": 0}, "mean_difference": -0.07, "mean_absolute_difference_as_percent_of_the_mean_size": 5.3, "mean_absolute_difference_in_changes_between_members_as_percent_of_their_mean_size": 15.4}, "ωB97M-V against r²SCAN+rVV10": {"on_each_member's_sign": {"agree": 3, "disagree": 0}, "on_each_pair's_order": {"agree": 3, "disagree": 0}, "mean_difference": 0.3, "mean_absolute_difference_as_percent_of_the_mean_size": 22.8, "mean_absolute_difference_in_changes_between_members_as_percent_of_their_mean_size": 15.4}, "CCSD(T) on a cluster against r²SCAN+rVV10": {"on_each_member's_sign": {"agree": 3, "disagree": 0}, "on_each_pair's_order": {"agree": 3, "disagree": 0}, "mean_difference": 0.28, "mean_absolute_difference_as_percent_of_the_mean_size": 21.3, "mean_absolute_difference_in_changes_between_members_as_percent_of_their_mean_size": 23.1}, "RPBE against r²SCAN+rVV10": {"on_each_member's_sign": {"agree": 3, "disagree": 0}, "on_each_pair's_order": {"agree": 3, "disagree": 0}, "mean_difference": 0.107, "mean_absolute_difference_as_percent_of_the_mean_size": 8.1, "mean_absolute_difference_in_changes_between_members_as_percent_of_their_mean_size": 42.3}}}, {"quantity": "the largest rise on the whole way from the reactants to the products, any desorption included, in eV", "methods_and_checks": ["Plane-wave PAW DFT on slabs in the DFT code, with no zero-point terms. A learned potential proposed the structures, r²SCAN+rVV10 converged them, and any other method is a single point on those. This sort of step hasn't been checked against measurements. Where 17 of our saddles' energies from the gas were set against experiments, mostly for small molecules on silicon and metals, r²SCAN+rVV10 was off by 0.38 eV on average (70% of their mean size), and too low in 16. On the same structures the error was 0.30 eV (55%) in rev-vdW-DF2, 0.28 eV (51%) in RPBE. RPBE has no dispersion term, so can put a state that dispersion binds, as it does a large adsorbed molecule, far too high. The methods' agreement is therefore also counted without it. A value “on a cluster” is a hybrid's on the slab, corrected to the named method on a cluster that is cut from it, and so isn't independent of that hybrid's."], "members": [{"member": "(001)-2×1", "r²SCAN+rVV10": 1.19, "CCSD(T) on a cluster": 1.47, "HSE06-D3(BJ)": 1.2, "rev-vdW-DF2": 1.12, "RPBE": 1.39, "ωB97M-V": 1.49}, {"member": "(110)", "note": "Its own record lists a doubt.", "r²SCAN+rVV10": 1.45, "CCSD(T) on a cluster": 1.76, "HSE06-D3(BJ)": 1.49, "rev-vdW-DF2": 1.36, "RPBE": 1.71, "ωB97M-V": 1.77}, {"member": "(111)", "r²SCAN+rVV10": 1.3, "CCSD(T) on a cluster": 1.55, "HSE06-D3(BJ)": 1.33, "rev-vdW-DF2": 1.25, "RPBE": 1.59, "ωB97M-V": 1.58}], "agreement": {"margin": 0.03, "all methods but CCSD(T) on a cluster and RPBE": {"on_each_member's_sign": {"agree": 3, "disagree": 0}, "on_each_pair's_order": {"agree": 3, "disagree": 0}}, "all methods": {"on_each_member's_sign": {"agree": 3, "disagree": 0}, "on_each_pair's_order": {"agree": 3, "disagree": 0}}, "HSE06-D3(BJ) against r²SCAN+rVV10": {"on_each_member's_sign": {"agree": 3, "disagree": 0}, "on_each_pair's_order": {"agree": 3, "disagree": 0}, "mean_difference": 0.0267, "mean_absolute_difference_as_percent_of_the_mean_size": 2.0, "mean_absolute_difference_in_changes_between_members_as_percent_of_their_mean_size": 11.5}, "rev-vdW-DF2 against r²SCAN+rVV10": {"on_each_member's_sign": {"agree": 3, "disagree": 0}, "on_each_pair's_order": {"agree": 3, "disagree": 0}, "mean_difference": -0.07, "mean_absolute_difference_as_percent_of_the_mean_size": 5.3, "mean_absolute_difference_in_changes_between_members_as_percent_of_their_mean_size": 15.4}, "ωB97M-V against r²SCAN+rVV10": {"on_each_member's_sign": {"agree": 3, "disagree": 0}, "on_each_pair's_order": {"agree": 3, "disagree": 0}, "mean_difference": 0.3, "mean_absolute_difference_as_percent_of_the_mean_size": 22.8, "mean_absolute_difference_in_changes_between_members_as_percent_of_their_mean_size": 15.4}, "CCSD(T) on a cluster against r²SCAN+rVV10": {"on_each_member's_sign": {"agree": 3, "disagree": 0}, "on_each_pair's_order": {"agree": 3, "disagree": 0}, "mean_difference": 0.28, "mean_absolute_difference_as_percent_of_the_mean_size": 21.3, "mean_absolute_difference_in_changes_between_members_as_percent_of_their_mean_size": 23.1}, "RPBE against r²SCAN+rVV10": {"on_each_member's_sign": {"agree": 3, "disagree": 0}, "on_each_pair's_order": {"agree": 3, "disagree": 0}, "mean_difference": 0.25, "mean_absolute_difference_as_percent_of_the_mean_size": 19.0, "mean_absolute_difference_in_changes_between_members_as_percent_of_their_mean_size": 34.6}}}, {"quantity": "the saddle's energy from the gas, in eV", "methods_and_checks": ["Plane-wave PAW DFT on slabs in the DFT code, with no zero-point terms. A learned potential proposed the structures, r²SCAN+rVV10 converged them, and any other method is a single point on those. This sort of step hasn't been checked against measurements. Where 17 of our saddles' energies from the gas were set against experiments, mostly for small molecules on silicon and metals, r²SCAN+rVV10 was off by 0.38 eV on average (70% of their mean size), and too low in 16. On the same structures the error was 0.30 eV (55%) in rev-vdW-DF2, 0.28 eV (51%) in RPBE. RPBE has no dispersion term, so can put a state that dispersion binds, as it does a large adsorbed molecule, far too high. The methods' agreement is therefore also counted without it. A value “on a cluster” is a hybrid's on the slab, corrected to the named method on a cluster that is cut from it, and so isn't independent of that hybrid's."], "members": [{"member": "(001)-2×1", "r²SCAN+rVV10": 0.53, "CCSD(T) on a cluster": 0.82, "HSE06-D3(BJ)": 0.4, "rev-vdW-DF2": 0.52, "RPBE": 1.39, "ωB97M-V": 0.82}, {"member": "(110)", "note": "Its own record lists a doubt.", "r²SCAN+rVV10": 0.86, "CCSD(T) on a cluster": 1.18, "HSE06-D3(BJ)": 0.78, "rev-vdW-DF2": 0.82, "RPBE": 1.71, "ωB97M-V": 1.19}, {"member": "(111)", "r²SCAN+rVV10": 0.74, "CCSD(T) on a cluster": 1.01, "HSE06-D3(BJ)": 0.6, "rev-vdW-DF2": 0.71, "RPBE": 1.59, "ωB97M-V": 1.04}], "agreement": {"margin": 0.03, "all methods but CCSD(T) on a cluster and RPBE": {"on_each_member's_sign": {"agree": 3, "disagree": 0}, "on_each_pair's_order": {"agree": 3, "disagree": 0}}, "all methods": {"on_each_member's_sign": {"agree": 3, "disagree": 0}, "on_each_pair's_order": {"agree": 3, "disagree": 0}}, "HSE06-D3(BJ) against r²SCAN+rVV10": {"on_each_member's_sign": {"agree": 3, "disagree": 0}, "on_each_pair's_order": {"agree": 3, "disagree": 0}, "mean_difference": -0.117, "mean_absolute_difference_as_percent_of_the_mean_size": 16.4, "mean_absolute_difference_in_changes_between_members_as_percent_of_their_mean_size": 18.2}, "rev-vdW-DF2 against r²SCAN+rVV10": {"on_each_member's_sign": {"agree": 3, "disagree": 0}, "on_each_pair's_order": {"agree": 3, "disagree": 0}, "mean_difference": -0.0267, "mean_absolute_difference_as_percent_of_the_mean_size": 3.8, "mean_absolute_difference_in_changes_between_members_as_percent_of_their_mean_size": 9.1}, "ωB97M-V against r²SCAN+rVV10": {"on_each_member's_sign": {"agree": 3, "disagree": 0}, "on_each_pair's_order": {"agree": 3, "disagree": 0}, "mean_difference": 0.307, "mean_absolute_difference_as_percent_of_the_mean_size": 43.2, "mean_absolute_difference_in_changes_between_members_as_percent_of_their_mean_size": 12.1}, "CCSD(T) on a cluster against r²SCAN+rVV10": {"on_each_member's_sign": {"agree": 3, "disagree": 0}, "on_each_pair's_order": {"agree": 3, "disagree": 0}, "mean_difference": 0.293, "mean_absolute_difference_as_percent_of_the_mean_size": 41.3, "mean_absolute_difference_in_changes_between_members_as_percent_of_their_mean_size": 15.2}, "RPBE against r²SCAN+rVV10": {"on_each_member's_sign": {"agree": 3, "disagree": 0}, "on_each_pair's_order": {"agree": 3, "disagree": 0}, "mean_difference": 0.853, "mean_absolute_difference_as_percent_of_the_mean_size": 120.2, "mean_absolute_difference_in_changes_between_members_as_percent_of_their_mean_size": 3.0}}}, {"quantity": "the adsorption energy, in eV", "methods_and_checks": ["Plane-wave PAW DFT on slabs in the DFT code, with no zero-point terms. A learned potential proposed the structures, r²SCAN+rVV10 converged them, and any other method is a single point on those. This sort of step hasn't been checked against measurements. Where 17 of our saddles' energies from the gas were set against experiments, mostly for small molecules on silicon and metals, r²SCAN+rVV10 was off by 0.38 eV on average (70% of their mean size), and too low in 16. On the same structures the error was 0.30 eV (55%) in rev-vdW-DF2, 0.28 eV (51%) in RPBE. RPBE has no dispersion term, so can put a state that dispersion binds, as it does a large adsorbed molecule, far too high. The methods' agreement is therefore also counted without it. A value “on a cluster” is a hybrid's on the slab, corrected to the named method on a cluster that is cut from it, and so isn't independent of that hybrid's."], "members": [{"member": "(001)-2×1", "r²SCAN+rVV10": -0.66, "CCSD(T) on a cluster": -0.66, "HSE06-D3(BJ)": -0.8, "rev-vdW-DF2": -0.6, "RPBE": 0.13, "ωB97M-V": -0.66}, {"member": "(110)", "note": "Its own record lists a doubt.", "r²SCAN+rVV10": -0.59, "CCSD(T) on a cluster": -0.58, "HSE06-D3(BJ)": -0.71, "rev-vdW-DF2": -0.54, "RPBE": 0.19, "ωB97M-V": -0.58}, {"member": "(111)", "r²SCAN+rVV10": -0.56, "CCSD(T) on a cluster": -0.55, "HSE06-D3(BJ)": -0.73, "rev-vdW-DF2": -0.54, "RPBE": 0.11, "ωB97M-V": -0.54}], "agreement": {"margin": 0.03, "all methods but CCSD(T) on a cluster and RPBE": {"on_each_member's_sign": {"agree": 3, "disagree": 0}, "on_each_pair's_order": {"agree": 2, "disagree": 0, "too_close_to_tell": 1}}, "all methods": {"on_each_member's_sign": {"agree": 0, "disagree": 3}, "on_each_pair's_order": {"agree": 1, "disagree": 1, "too_close_to_tell": 1}}, "HSE06-D3(BJ) against r²SCAN+rVV10": {"on_each_member's_sign": {"agree": 3, "disagree": 0}, "on_each_pair's_order": {"agree": 2, "disagree": 0, "too_close_to_tell": 1}, "mean_difference": -0.143, "mean_absolute_difference_as_percent_of_the_mean_size": 23.8, "mean_absolute_difference_in_changes_between_members_as_percent_of_their_mean_size": 50.0}, "rev-vdW-DF2 against r²SCAN+rVV10": {"on_each_member's_sign": {"agree": 3, "disagree": 0}, "on_each_pair's_order": {"agree": 2, "disagree": 0, "too_close_to_tell": 1}, "mean_difference": 0.0433, "mean_absolute_difference_as_percent_of_the_mean_size": 7.2, "mean_absolute_difference_in_changes_between_members_as_percent_of_their_mean_size": 40.0}, "ωB97M-V against r²SCAN+rVV10": {"on_each_member's_sign": {"agree": 3, "disagree": 0}, "on_each_pair's_order": {"agree": 2, "disagree": 0, "too_close_to_tell": 1}, "mean_difference": 0.01, "mean_absolute_difference_as_percent_of_the_mean_size": 1.7, "mean_absolute_difference_in_changes_between_members_as_percent_of_their_mean_size": 20.0}, "CCSD(T) on a cluster against r²SCAN+rVV10": {"on_each_member's_sign": {"agree": 3, "disagree": 0}, "on_each_pair's_order": {"agree": 2, "disagree": 0, "too_close_to_tell": 1}, "mean_difference": 0.00667, "mean_absolute_difference_as_percent_of_the_mean_size": 1.1, "mean_absolute_difference_in_changes_between_members_as_percent_of_their_mean_size": 10.0}, "RPBE against r²SCAN+rVV10": {"on_each_member's_sign": {"agree": 0, "disagree": 3}, "on_each_pair's_order": {"agree": 1, "disagree": 0, "too_close_to_tell": 2}, "mean_difference": 0.747, "mean_absolute_difference_as_percent_of_the_mean_size": 123.8, "mean_absolute_difference_in_changes_between_members_as_percent_of_their_mean_size": 120.0}}}, {"quantity": "the reaction energy, in eV", "methods_and_checks": ["Plane-wave PAW DFT on slabs in the DFT code, with no zero-point terms. A learned potential proposed the structures, r²SCAN+rVV10 converged them, and any other method is a single point on those. This sort of step hasn't been checked against measurements. Where 17 of our saddles' energies from the gas were set against experiments, mostly for small molecules on silicon and metals, r²SCAN+rVV10 was off by 0.38 eV on average (70% of their mean size), and too low in 16. On the same structures the error was 0.30 eV (55%) in rev-vdW-DF2, 0.28 eV (51%) in RPBE. RPBE has no dispersion term, so can put a state that dispersion binds, as it does a large adsorbed molecule, far too high. The methods' agreement is therefore also counted without it. A value “on a cluster” is a hybrid's on the slab, corrected to the named method on a cluster that is cut from it, and so isn't independent of that hybrid's."], "members": [{"member": "(001)-2×1", "r²SCAN+rVV10": 0.21, "CCSD(T) on a cluster": 0.16, "HSE06-D3(BJ)": -0.01, "rev-vdW-DF2": 0.1, "RPBE": 0.42, "ωB97M-V": 0.18}, {"member": "(110)", "note": "Its own record lists a doubt.", "r²SCAN+rVV10": 0.28, "CCSD(T) on a cluster": 0.23, "HSE06-D3(BJ)": 0.07, "rev-vdW-DF2": 0.19, "RPBE": 0.59, "ωB97M-V": 0.26}, {"member": "(111)", "r²SCAN+rVV10": 0.24, "CCSD(T) on a cluster": 0.18, "HSE06-D3(BJ)": 0.0, "rev-vdW-DF2": 0.13, "RPBE": 0.49, "ωB97M-V": 0.2}], "agreement": {"margin": 0.03, "all methods but CCSD(T) on a cluster and RPBE": {"on_each_member's_sign": {"agree": 1, "disagree": 0, "too_close_to_tell": 2}, "on_each_pair's_order": {"agree": 2, "disagree": 0, "too_close_to_tell": 1}}, "all methods": {"on_each_member's_sign": {"agree": 1, "disagree": 0, "too_close_to_tell": 2}, "on_each_pair's_order": {"agree": 2, "disagree": 0, "too_close_to_tell": 1}}, "HSE06-D3(BJ) against r²SCAN+rVV10": {"on_each_member's_sign": {"agree": 1, "disagree": 0, "too_close_to_tell": 2}, "on_each_pair's_order": {"agree": 2, "disagree": 0, "too_close_to_tell": 1}, "mean_difference": -0.223, "mean_absolute_difference_as_percent_of_the_mean_size": 91.8, "mean_absolute_difference_in_changes_between_members_as_percent_of_their_mean_size": 42.9}, "rev-vdW-DF2 against r²SCAN+rVV10": {"on_each_member's_sign": {"agree": 3, "disagree": 0}, "on_each_pair's_order": {"agree": 2, "disagree": 0, "too_close_to_tell": 1}, "mean_difference": -0.103, "mean_absolute_difference_as_percent_of_the_mean_size": 42.5, "mean_absolute_difference_in_changes_between_members_as_percent_of_their_mean_size": 28.6}, "ωB97M-V against r²SCAN+rVV10": {"on_each_member's_sign": {"agree": 3, "disagree": 0}, "on_each_pair's_order": {"agree": 2, "disagree": 0, "too_close_to_tell": 1}, "mean_difference": -0.03, "mean_absolute_difference_as_percent_of_the_mean_size": 12.3, "mean_absolute_difference_in_changes_between_members_as_percent_of_their_mean_size": 28.6}, "CCSD(T) on a cluster against r²SCAN+rVV10": {"on_each_member's_sign": {"agree": 3, "disagree": 0}, "on_each_pair's_order": {"agree": 2, "disagree": 0, "too_close_to_tell": 1}, "mean_difference": -0.0533, "mean_absolute_difference_as_percent_of_the_mean_size": 21.9, "mean_absolute_difference_in_changes_between_members_as_percent_of_their_mean_size": 14.3}, "RPBE against r²SCAN+rVV10": {"on_each_member's_sign": {"agree": 3, "disagree": 0}, "on_each_pair's_order": {"agree": 2, "disagree": 0, "too_close_to_tell": 1}, "mean_difference": 0.257, "mean_absolute_difference_as_percent_of_the_mean_size": 105.5, "mean_absolute_difference_in_changes_between_members_as_percent_of_their_mean_size": 142.9}}}]}